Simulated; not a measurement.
{"formula": "Ag5(AsO4)Se", "space_group": "P4/nmm", "property": "dielectric response", "method": {"name": "r²SCAN perturbation theory, at 0 K", "program": "dft", "known_error": "In our tests against measurements, in r²SCAN, electronic permittivities over 5, in transition metals' compounds, were typically 16% too high (12 crystals), and static ones under 20 in those compounds were 13% off (10, mostly measured at room temperature)."}, "notes": ["In our tests on crystals that have gaps under 1.5 eV and no Pb or Bi, the electronic permittivity was up to 40% off.", "The indices and the reflectance, at normal incidence, hold well below the gap and above the vibrations, and the polarisability is by Clausius and Mossotti's relation. A single permittivity is a mean over directions, and the single index and the reflectance follow from the mean electronic permittivity. The principal indices are listed lowest first, and the birefringence is their spread.", "Tensors have x along a and y in the plane of a and b, and a Born tensor is that of the atom at its site's listed position, with a row for each direction of the field. An element's sites are numbered in the structure's order.", "The listed frequencies are harmonic, at Γ and transverse, with each degenerate set given once. Stability away from Γ wasn't calculated.", "The remaining notes are on the crystal's structure and ground state.", "r²SCAN puts Cu's and Ag's filled d levels too high, so such a compound's gap is typically 0.8 to 1.5 eV too narrow, and can close."], "caution": "Some of these results are doubtful; see the notes after them.", "values": {"static_permittivity": 14.0, "electronic_permittivity": 6.57, "ionic_permittivity": 7.47, "refractive_index": 2.56, "principal_refractive_indices": [2.42, 2.631, 2.631], "birefringence": 0.211, "reflectance_below_the_gap": 0.192, "electronic_polarisability_Å3_per_formula_unit": 27.9, "static_permittivity_tensor": [[16.0, 0, 0], [0, 16.0, 0], [0, 0, 10.1]], "electronic_permittivity_tensor": [[6.92, 0, 0], [0, 6.92, 0], [0, 0, 5.86]], "born_charges_e": [{"site": "Ag1", "mean": 1.47, "tensor": [[1.41, 0, 0], [0, 1.41, 0], [0, 0, 1.58]]}, {"site": "Ag2", "mean": 1.25, "tensor": [[1.35, 0.19, 0.22], [0.19, 1.35, 0.22], [0.21, 0.21, 1.05]]}, {"site": "As", "mean": 3.55, "tensor": [[3.62, 0, 0], [0, 3.62, 0], [0, 0, 3.42]]}, {"site": "O", "mean": -2.1, "tensor": [[-1.97, 0, 0], [0, -2.29, -0.59], [0, -0.36, -2.05]]}, {"site": "Se", "mean": -1.61, "tensor": [[-1.92, 0, 0], [0, -1.92, 0], [0, 0, -1.01]]}], "infrared_active_frequencies_cm-1": [48, 58, 76, 87, 106, 156, 166, 168, 200, 224, 391, 394, 774, 801], "permittivity_that_each_adds": [2.79, 0.91, 0.72, 0.08, 0.0, 1.18, 0.19, 0.11, 0.21, 0.0, 0.69, 0.29, 0.2, 0.09], "other_optical_frequencies_cm-1": [36, 39, 40, 49, 53, 63, 71, 74, 74, 88, 91, 103, 103, 112, 125, 137, 170, 181, 193, 196, 228, 307, 329, 351, 362, 372, 409, 413, 758, 773, 777, 785], "highest_polar_longitudinal_frequency_cm-1": 821}, "structure": {"origin_choice": 2, "cell": {"a": 7.018, "c": 7.299}, "sites": [["Ag", "2c", 0.25, 0.25, 0.0299], ["Ag", "8j", 0.0346, 0.0346, 0.3056], ["As", "2a", 0.75, 0.25, 0], ["O", "8i", 0.25, 0.5525, 0.8654], ["Se", "2c", 0.25, 0.25, 0.5016]], "relaxed_in": "r²SCAN", "starting_structure": "a guess, made by putting other elements into another crystal's structure, and relaxing or resizing it with learned potentials"}, "ground_state": {"method": "r²SCAN", "program": "dft", "energy_above_hull_meV_per_atom": 0, "magnetic_order": "none"}, "notes_on_the_results": {"notes": ["The k-mesh may be coarse for the vibrations. It wasn't refined further, since a small error in their forces would change the static permittivity by under 4%.", "The least direct gap is only 0.75 eV in r²SCAN, whose gaps are usually too narrow, so the electronic permittivity and the figures that grow with it may be too large. In our tests r²SCAN's ε∞ was 7% above measurement in GaAs, but 29% in Cu₂O, whose band edge has d states.", "Of the 7.47 that the ions add to the mean permittivity, 2.79 comes from the vibration at 48 cm⁻¹ (kinetic energy 76% Ag and 22% Se), 1.18 from that at 156 cm⁻¹ (46% As, 28% O and 26% Ag) and 0.91 from that at 58 cm⁻¹ (95% Ag). The polar vibrations' mean frequency, weighted by what each adds and taken over inverse squares, is 67 cm⁻¹.", "The lowest optical vibration's kinetic energy is 99% Ag, and the highest one's 80% O and 20% As.", "The structure's symmetry forbids piezoelectricity."]}, "run_times": {"this_property": ["r²SCAN DFPT Γ-point phonons, permittivity and Born charges with their ground state (22 atoms, 108 k-points, further k-points of its own for the field's response): 4.9 min on 16 vCPUs (Intel Xeon)."]}}